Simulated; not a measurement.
{"formula": "Ti2Mn3Fe", "space_group": "R-3m", "property": "optical response and colour of a metal", "method": {"name": "r²SCAN", "program": "dft", "known_error": "In our tests on 21 metals, its reflectance near 633 nm missed the measured one by 4 percentage points in the median, but by 19 to 28 in copper, TiN and AuAl₂, and in an earlier test by 38 in VN."}, "notes": ["The spectrum is that of independent particles, without local fields or spin–orbit coupling. The free electrons' damping isn't calculated, but taken as 0.1 eV. The transitions between bands are smeared by 0.1 eV, and their lifetimes, which would smooth peaks and dips, are left out.", "A reflectance is a flat surface's at normal incidence, and the colour is that of its mirror reflection in daylight. They and ε are means over polarisations. The film is free-standing and has that mean ε, and the sunlight is AM1.5G. The sphere is far smaller than the wavelength, and a value for a range is a mean over photon energy. The dip is the lowest clear local minimum from 390 to 750 nm, and its place is only rough.", "These are the figures of the magnetic order that is given, and can change much with that order. The plasma energy and colour can be far off if the moments are false.", "The lowest plasmon is taken as the first energy at which ε₁ rises through zero with an ε₂ under 2, or under 5 if that zero is sharp. The strongest peak of energy loss can lie far higher. Over 8 eV ε₁ often grazes zero, so the plasmon can be many eV wide, and another zero could have counted. Its energy hasn't been tested against measurement.", "The remaining notes are on the crystal's structure and ground state.", "r²SCAN puts the magnetic metals Cr, Fe and Co too low in energy beside many of their compounds, so one that has been made can seem unstable, most of all where that element is among its competing phases.", "r²SCAN can give a metal moments that are too large, or that the real one lacks, and can choose the wrong order."], "values": {"unscreened_plasma_energy_of_free_electrons_eV": 2.97, "polarisation_of_plasmon_and_onset": "none, as they are those of the mean ε", "lowest_plasmon_eV": 9.89, "interband_onset_eV": null, "reflectance_percent": {"450 nm": 55, "550 nm": 62, "633 nm": 63, "650 nm": 63}, "permittivity_at_633_nm": {"ε1": -3.1, "ε2": 33}, "dip_in_reflectance": {"wavelength_nm": 400, "reflectance_percent": 47}, "interband_ε2": {"0.5 eV": 76, "0.75 eV": 63, "1 eV": 46, "1.25 eV": 41, "1.5 eV": 42, "2 eV": 32, "3 eV": 14, "5 eV": 8.0}, "plasmonic_quality_−ε1/ε2_at_633_nm": 0.09, "colour_CIELAB": {"L*": 83, "a*": -2, "b*": 6, "C*": 7}, "sunlight_absorbed_by_an_opaque_piece_percent": 38, "daylight_through_a_10_nm_film_percent": 16, "width_of_hyperbolic_range_eV": 0.0, "absorption_of_a_small_sphere_in_water_um2_per_um3": {"400 to 700 nm": 13, "700 to 1350 nm": 3.4}, "mean_interband_ε2_from_800_to_2500_nm": 51}, "structure": {"cell": {"a": 4.867, "c": 11.624}, "sites": [["Ti", "6c", 0, 0, 0.375], ["Mn", "9d", 0.5, 0, 0.5], ["Fe", "3a", 0, 0, 0]], "relaxed_in": "r²SCAN", "starting_structure": "a calculated one from the Alexandria database"}, "ground_state": {"method": "r²SCAN", "program": "dft", "energy_above_hull_meV_per_atom": 50, "magnetic_order": "ferrimagnetic"}, "notes_on_the_results": {"notes": ["The free electrons' plasma energy is 2.97 eV (2.9 across c and 3.1 along c). The mean ε₁ first rises through zero at 0.43 eV, but with an ε₂ of 92 that is too damped to count as a plasmon. The lowest zero that is sharp, or has little loss, is the plasmon at 9.89 eV.", "Up to 8 eV, the mean ε₂ of the transitions between bands has local peaks of 21 at 4.0 eV and 4.3 at 7.6 eV. It is already over 1 at 0.3 eV, the lowest energy that is looked at, so no onset is given. A clear window, in which it stays under 1 just above the plasmon, is looked for only where the plasmon lies under 5 eV.", "At 633 nm, depending on the polarisation, it reflects 62% across c and 65% along c, a contrast of 3 points.", "The absorption of a small sphere of it in water has no strong, clear peak between 0.5 and 5 eV, but rises to 46 μm² per μm³ by 5 eV. The sphere's plasmon needs ε₁ near −3.5 and a small ε₂.", "From 3.57 eV to 3.86 eV, ε₁ is negative for one polarisation and positive for another, and that is the widest of several such stretches. But to count as hyperbolic it has to be larger in size than ε₂ in both, and no such range is 0.05 eV wide. Within that stretch it comes nearest at 3.70 eV, where ε is 2.1 + 19i across c and −2.2 + 20i along c."]}, "run_times": {"this_property": ["r²SCAN single point with independent-particle optics (6 atoms, 11×11×11 k-mesh, 102 bands, k·p interpolation between the k-points, spin-polarised): 3.1 min on 4 vCPUs (AMD EPYC)."]}}